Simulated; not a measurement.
{"title": "HF splitting its H–F bond, from starts over YF and O, on fluorinated bixbyite Y₂O₃(111), with 3.1 bridging F per nm², at site 2", "sort": "a cation's further halogenation", "process": "chemical etching, by neutral molecules or atoms in a vacuum, with no ions, light or solvent", "equation": "*YF + HF(g) → *YF–F + H (on 1 O), where F127 is shared with Y108 and Y109", "notation": "A star marks an atom that is bound to the rest of the solid, a dot a dangling bond, and (g) one molecule or atom in the gas. A cation is written with every halogen that touches it, shared ones included, and without its other anions, so that isn't its valence.", "surface": "fluorinated bixbyite Y₂O₃(111), with 3.1 bridging F per nm².", "molecules": ["HF, hydrogen fluoride"], "series": [{"series": "A molecule parts over two of the surface's atoms (the proton's relay: none; the surface: fluorinated bixbyite Y₂O₃(111), with 3.1 bridging F per nm²; the site: 2; the cation's halogens: F; the atoms to which its halves are drawn: Y and O)", "what_changes": "the etchant", "here": "HF"}, {"series": "A molecule parts over two of the surface's atoms (the etchant: HF; the surface: fluorinated bixbyite Y₂O₃(111), with 3.1 bridging F per nm²; the site: 2; the cation's halogens: F; the atoms to which its halves are drawn: Y and O)", "what_changes": "the proton's relay", "here": "none"}, {"series": "A molecule parts over two of the surface's atoms (the etchant: HF; the proton's relay: none; the cation's halogens: F; the atoms to which its halves are drawn: a cation and O)", "what_changes": "the surface and its site", "here": "fluorinated bixbyite Y₂O₃(111), with 3.1 bridging F per nm²; site 2, Y and O"}], "method": {"slab": "The slab was cut from the bulk crystal, with 3 trilayers, of which the lowest is held. Some of the top layer's O were each exchanged for two F, at places that were sought with the learned potential PET-MAD and ranked in r²SCAN+rVV10. Its back has the same ending, which is held too. For this record DFT relaxed all but the 43 held atoms of the slab's 126 (Y₄₈O₆₆F₁₂), in a periodic cell of 14.97 by 14.97 Å at 120° (1.94 nm²) that is 25 Å high. The cell's sides and the held atoms' places were set beforehand, with our DFT code, another plane-wave PAW code.", "dft": "Plane-wave PAW DFT in VASP 6.6.1, with a cutoff of 500 eV, the Γ point alone, Gaussian smearing of 0.01 eV and a dipole correction. Each gas is one molecule in a box, at the same cutoff. The PAW datasets are VASP's F_GW_new, H_GW, O_GW_new and Y_sv, whose projectors are applied in real space on slabs. Structures were converged on r²SCAN+rVV10's own forces, to 0.03 eV/Å unless a doubt says otherwise, by our optimiser, in which a learned potential only chooses the next point. Each energy is then a single point from a fresh start, with its total moment held at a whole number. Where a closed shell on a slab had orbitals that polarise easily, or a narrow gap, a start with opposed moments was tried too, and a triplet if that won, if the gap was narrow or, in r²SCAN+rVV10, if one atom had filled and empty levels close together. A molecule with a small gap was tried at other total moments. Other methods began from r²SCAN+rVV10's moments, and on a slab kept an open shell's total. The lowest state is given, and that search can miss a lower one. The values in HSE06-D3(BJ), rev-vdW-DF2 and RPBE are such single points on r²SCAN+rVV10's structures, and not those methods' own minima or saddles. RPBE has no dispersion term, so can put a state that dispersion binds, as it does a large adsorbed molecule, far too high. Short launches in RPBE start each run, seed its spins, and print the charges of r²SCAN+rVV10's orbitals, which they then hold still. Their energies and forces, of which VASP can warn, aren't used. HSE06's exact exchange is on VASP's coarser grid (PRECFOCK = Fast), which by an estimate puts about 1% of such cases off by 0.02 to 0.05 eV, or over 10% of a small value.", "search": "Paths were searched with the potential PET-MAD (PET-MAD-S 1.6, learned from r²SCAN without spin), with D3(BJ) added. From 5 choices of reacting atoms it relaxed 80 poses with the bonds half made, tried to climb from 9 of them to saddles, and drove the bonds from 10 other starts, and found 8 paths, repeats included. One of the lowest paths was then tried in DFT. A lower path, or another reaction altogether, may exist. Any barrier between the gas and the path's start wasn't searched for in DFT. Beside those counts, a second search from 29 new starts, with another learned potential, offered DFT one further path.", "zero_point_terms": "They are harmonic, from the vibrations of 11 atoms at and around the reacting bonds, with all the others held. DFT's are from central differences of 0.03 Å, which soften the turning of an X–H, so that a free H₂'s or HF's reads up to about 200i cm⁻¹. "}, "known_errors": ["This sort of step hasn't been checked against measurements. Where 17 saddles from the same search were set against experiments, mostly for small molecules on silicon and metals, r²SCAN+rVV10's energy from the gas was off by 0.38 eV on average (70% of their mean size), and too low in 16. These checks, and any counts of repeated searches, are from calculations in our DFT code, another code. The quickest 26 of 28 steps that were searched afresh in both codes had the same sort of outcome, though in one a search found only a part of the path. Their r²SCAN+rVV10 barriers and other energies differed by a mean 0.018 eV (under 2%), and by at most 0.05 eV but for two reaction energies (0.13 and 0.28 eV), whose searches probably found different products. The other 2 weren't compared.", "In a random 44 steps with a whole barrier, a harder search from another seed moved that by a mean 0.04 eV (3%), and lowered no highest saddle by over 0.05 eV, but in two it found only a barrier 0.3 or 0.5 eV (5 or 48%) higher. Of eight with a partial or stray path, it lowered one by 1.05 eV (75% of those barriers' mean). Of 11 with no barrier, it gave a saddle in one. ", "Energies are electronic ones, extrapolated to no smearing, with no zero-point, thermal or entropy terms and no spin–orbit coupling. They hold for this slab and coverage, and the slab's size wasn't varied for this case."], "reacting_bonds": {"mechanism_searched": "The molecule's F goes to Y. Its H is drawn towards O, but may end elsewhere.", "site_and_mechanism": "over two bonded atoms", "bonds_to_form": ["Y103–F127"], "bonds_to_break": ["F127–H128"], "pairs_that_the_search_drew_together": ["O116–H128"], "bonds_free_to_break_or_stay": ["Y103–O116"]}, "outcome": "No barrier was found along this path. DFT followed it downhill to the reacted state. It starts 0.25 eV below the reactants apart, with the gas's nearest atom 2.4 Å from one of the surface's.", "values": [{"quantity": "barrier from the path's start to its end", "definition": "No saddle was found, in r²SCAN+rVV10. The other methods didn't test that.", "eV": {"r²SCAN+rVV10": 0.0}}, {"quantity": "reaction energy", "definition": "The energy of the path's end less that of the reactants apart. It's negative where the step releases energy. The product is the minimum in which this path ends, and may not be the lowest.", "eV": {"r²SCAN+rVV10": -1.73, "HSE06-D3(BJ)": -1.57, "rev-vdW-DF2": -1.49, "RPBE": -1.02}, "agreement": "The slab's 3 methods with dispersion agree on the sign, and span 0.24 eV, or 14% of r²SCAN+rVV10's value. RPBE, without dispersion, has the same sign as r²SCAN+rVV10.", "zero_point_term_to_add_eV": {"r²SCAN+rVV10": 0.11}}], "notes": ["A separate search over sites and conformers found no product of this equation alone that lies more than 0.05 eV below this path's."], "states": {"about": "All of these are r²SCAN+rVV10's, unless a key names another method. An atom's number is its place in the cell, and a bonded neighbour is any atom within about 1.3 times the sum of the covalent radii, which at a saddle can be a mere contact. Energies count from the surface before the step, with any arriving gas far away. Stiff vibrations are the harmonic ones above 1300 cm⁻¹, of the atoms around the reacting bonds alone. A slab's gap and edges are those of the whole thin slab at its k-points, surface states and underside included, so they aren't the material's own. Where a molecule has no bound empty level, its LUMO is a state of its box. The dipole is the whole cell's, and is positive where its positive end is on top. Bader's charges are from VASP's smooth valence density, in basins that critic2 found, and in tests lay up to 0.23 e from those of our DFT code (about 6% of Si's, and 10% of H's). ", "in_order": [{"state": "the surface before the step", "is": "a minimum", "lengths_Å": {"Y103–O116": 2.3}, "bonded_neighbours_Å": {"Y103": "O112 2.21, O80 2.27, O116 2.30, O89 2.32, O93 2.34, F124 2.40", "O116": "Y108 2.21, Y107 2.24, Y103 2.30"}, "bader_charges_e": {"Y103": 2.24, "O116": -1.47}, "gap_eV": {"r²SCAN+rVV10": 4.25, "HSE06-D3(BJ)": 5.15}, "band_edges_from_the_vacuum_eV": {"r²SCAN+rVV10": {"highest_filled": -6.08, "lowest_empty": -1.84}, "HSE06-D3(BJ)": {"highest_filled": -6.79, "lowest_empty": -1.63}}, "dipole_e_Å": 0.04}, {"state": "the arriving gas", "is": "a molecule of HF", "lengths_Å": {"F127–H128": 0.92}, "stiff_vibrations_per_cm": [4055], "bonded_neighbours_Å": {"F127": "H128 0.92", "H128": "F127 0.92"}, "bader_charges_e": {"F127": -0.77, "H128": 0.77}, "homo_lumo_gap_eV": {"r²SCAN+rVV10": 9.72, "HSE06-D3(BJ)": 10.73}}, {"state": "the path's start", "is": "no minimum, but the point from which DFT's free relaxation began, as the potential's search placed it", "energy_eV": -0.25, "lengths_Å": {"Y103–F127": 4.07, "F127–H128": 0.93, "O116–H128": 2.44, "Y103–O116": 2.35}}, {"state": "the path's end", "is": "a minimum", "energy_eV": -1.73, "lengths_Å": {"Y103–F127": 2.47, "F127–H128": 2.01, "O116–H128": 0.97, "Y103–O116": 2.56}, "stiff_vibrations_per_cm": [3682], "bonded_neighbours_Å": {"Y103": "O112 2.23, O93 2.25, O89 2.30, O80 2.32, O116 2.56, F124 2.45, F127 2.47", "O116": "H128 0.97, Y107 2.27, Y108 2.40, Y103 2.56", "F127": "Y108 2.38, Y103 2.47, Y109 2.74", "H128": "O116 0.97"}, "bader_charges_e": {"Y103": 2.26, "O116": -1.43, "F127": -0.84, "H128": 0.64, "sum over the atoms from the gas": -0.2}, "gap_eV": {"r²SCAN+rVV10": 4.27, "HSE06-D3(BJ)": 5.18}, "dipole_e_Å": 0.02, "other_bonds_since_the_reactants": "Y108–F127 and Y109–F127 formed"}]}, "structures": {"about": "Positions in Å of the reacting groups and the atoms that hold them, with the vacuum along +z. The minima and saddles are r²SCAN+rVV10's. The slab is periodic in its plane, so two bonded atoms may be printed a cell apart.", "the path's start": "O80 -0.28 13.02 11.20; O89 2.04 13.81 12.60; O93 0.19 10.63 12.85; Y103 0.10 12.87 13.43; Y107 -2.03 16.27 13.56; Y108 1.87 16.01 13.57; Y109 3.82 13.10 13.56; O112 -1.95 12.15 13.82; O116 -0.13 15.11 14.08; F124 2.03 11.92 14.54; F127 -0.37 14.13 17.28; H128 -0.41 14.52 16.43", "the path's end": "O80 -0.27 13.02 11.21; O89 2.09 13.73 12.52; O93 0.20 10.63 12.82; Y103 0.22 12.78 13.47; Y107 -2.21 16.40 13.48; Y108 1.96 15.95 13.62; Y109 3.77 13.09 13.66; O112 -1.89 12.18 13.84; O116 -0.31 15.24 13.95; F124 2.10 11.58 14.48; F127 1.62 14.08 15.04; H128 -0.15 15.02 14.88"}, "run_times": ["search for the step's paths with the learned potential PET-MAD and D3(BJ) (128 atoms): 1,646 s on 16 vCPUs (AMD EPYC).", "starts for a second search with the learned potential PET-MAD and D3(BJ) (128 atoms): 366 s on 8 vCPUs (AMD EPYC).", "searches for saddles and their ends with a learned potential, and not DFT (128 atoms): 61 s on one shared H100.", "single points on a second search's paths with the learned potential PET-MAD and D3(BJ) (128 atoms): 113 s on 4 vCPUs (AMD EPYC).", "r²SCAN+rVV10 relaxation in VASP, with the learned potential PET-MAD choosing the steps, 4 runs (126 to 128 atoms): 936 to 10,717 s each on 32 vCPUs (AMD EPYC).", "r²SCAN+rVV10 single point in VASP, after a rough start in RPBE, 6 runs (126 to 128 atoms): 519 to 660 s each on 32 vCPUs (AMD EPYC, Intel Xeon).", "r²SCAN+rVV10 relaxation of a molecule in VASP, with the learned potential PET-MAD choosing the steps (2 atoms): 112 s on 8 vCPUs (AMD EPYC).", "r²SCAN+rVV10 single point of a molecule in VASP, after a rough start in RPBE (2 atoms): 94 s on 8 vCPUs (AMD EPYC).", "r²SCAN+rVV10 search for saddles and their ends in VASP, with the learned potential PET-MAD choosing the steps (128 atoms): 4,629 s on 32 vCPUs (AMD EPYC).", "search for the lowest product with the learned potential PET-MAD and D3(BJ) (128 atoms): 347 s on 16 vCPUs (AMD EPYC).", "rev-vdW-DF2 single point of a molecule in VASP, after a rough start in RPBE (2 atoms): 34 s on 8 vCPUs (AMD EPYC).", "RPBE single point of a molecule in VASP, after a rough start in RPBE (2 atoms): 20 s on 8 vCPUs (AMD EPYC).", "HSE06-D3(BJ) single point of a molecule in VASP, after a rough start in RPBE (2 atoms): 30 s on 8 vCPUs (AMD EPYC).", "rev-vdW-DF2 single point in VASP, after a rough start in RPBE, 2 runs (126 to 128 atoms): 567 to 637 s each on 16 vCPUs (AMD EPYC, Intel Xeon).", "RPBE single point in VASP, after a rough start in RPBE, 2 runs (126 to 128 atoms): 493 to 497 s each on 16 vCPUs (AMD EPYC, Intel Xeon).", "HSE06-D3(BJ) single point in VASP, after a rough start in RPBE, 2 runs (126 to 128 atoms): 1,776 to 1,807 s each on 32 vCPUs (AMD EPYC).", "r²SCAN+rVV10 force constants by finite differences in VASP, 2 runs (126 to 128 atoms): 10,786 to 17,568 s each on 32 vCPUs (Intel Xeon).", "r²SCAN+rVV10 force constants by finite differences in VASP (2 atoms): 263 s on 8 vCPUs (AMD EPYC)."]}